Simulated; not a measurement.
{"formula": "HgGa4As4Se", "space_group": "R3m", "property": "a calculation that gave no result", "of": {"calculation": "a switching path"}, "method": {"name": "a switching path, for the crystal as relaxed in r²SCAN+rVV10", "program": "The DFT code for the ground state"}, "notes": ["The remaining notes are on the crystal's structure and ground state.", "Without spin–orbit coupling, a narrow gap in r²SCAN+rVV10 of a compound of Sb, Te, Hg or Tl can be too wide as well as too narrow.", "With spin–orbit coupling a gap in r²SCAN+rVV10 is usually too narrow, so it needn't be nearer the real one than the gap without."], "structure": {"cell": {"a": 4.026, "c": 50.365}, "sites": [["Hg", "3a", 0, 0, 0], ["Ga", "3a", 0, 0, 0.1949], ["Ga", "3a", 0, 0, 0.3992], ["Ga", "3a", 0, 0, 0.5925], ["Ga", "3a", 0, 0, 0.7971], ["As", "3a", 0, 0, 0.0503], ["As", "3a", 0, 0, 0.2436], ["As", "3a", 0, 0, 0.4479], ["As", "3a", 0, 0, 0.8457], ["Se", "3a", 0, 0, 0.6402]], "relaxed_in": "r²SCAN+rVV10", "starting_structure": "a calculated one, made by putting other elements into a structure from the Materials Project or the Crystallography Open Database and relaxing it with the learned potential PET-OMat"}, "ground_state": {"method": "r²SCAN+rVV10", "program": "dft", "energy_above_hull_meV_per_atom": 17, "magnetic_order": "none"}, "notes_on_the_results": {"notes": ["The polarisation would be the change from a reference, a non-polar structure halfway to the reversed crystal, and each one that DFT was given couldn't be relaxed, or changed too far as it relaxed. The search found only far references, which take a large shear, or a shift of over 1.2 Å for some atom or 0.56 Å as a root mean square. A real crystal may well not switch by so long a route."]}, "run_times": {"this_calculation": ["r²SCAN+rVV10 relaxation, 3 runs (10 atoms): from 30 s (192 k-points, 9 steps) to 44 s (96 k-points, 18 steps) on 16 vCPUs (AMD EPYC), summing to 1.8 min.", "r²SCAN+rVV10 single point (10 atoms, 432 k-points): 14 s on 16 vCPUs (AMD EPYC).", "Together these used 33 vCPU-minutes."]}}